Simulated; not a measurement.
{"formula": "Y3Ga9Al2", "space_group": "Immm", "property": "Bader charges", "method": {"name": "r²SCAN, with Bader's analysis of the density", "program": "our DFT code", "known_error": "In our tests on over 100 crystals, our DFT code's and VASP's mean charges of an element differed by 0.01 e in the median, and by about 0.3 e at most, in perchlorates, where our DFT code's match a calculation with all the electrons."}, "notes": ["Sites are numbered by element in the order of the structure's list, and are given only where an element's atoms differ by 0.05 e or more.", "A Bader charge is not an oxidation state: in a salt it's usually smaller, and in an alloy it also counts how the atoms share the space.", "Our own script averages the atoms' charges, and gives any maximum of the density on a bond between two like atoms of a non-metal or metalloid to those atoms.", "Electrons between the atoms, as in an electride, count as an atom's unless the density has a maximum there."], "values": {"mean_charges_e": {"Y": 1.57, "Ga": -0.67, "Al": 0.67}, "charges_of_unlike_sites_e": {"Ga1": -0.51, "Ga2": -0.67, "Ga3": -0.71}, "mean_basin_volumes_Å3": {"Y": 16.5, "Ga": 20.5, "Al": 14.1}}, "structure": {"cell": {"a": 4.158, "b": 9.796, "c": 12.888}, "sites": [["Y", "2a", 0, 0, 0], ["Y", "4i", 0, 0, 0.3206], ["Ga", "2d", 0.5, 0, 0.5], ["Ga", "8l", 0, 0.2743, 0.1387], ["Ga", "8l", 0, 0.3726, 0.3325], ["Al", "4h", 0, 0.2209, 0.5]], "relaxed_in": "r²SCAN", "starting_structure": "a calculated one from the Alexandria database"}, "ground_state": {"method": "r²SCAN", "program": "our DFT code", "energy_above_hull_meV_per_atom": 31, "magnetic_order": "none"}, "run_times": {"this_property": ["Our DFT code, r²SCAN single point with Bader charges (14 atoms, 375 k-points): 14 s on 16 vCPUs (AMD EPYC)."]}}